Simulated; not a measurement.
{"formula": "CeRhAs", "space_group": "Pnma", "property": "relaxed structure and ground state", "method": {"name": "optB86b-vdW", "program": "VASP 6.6.1", "in_general": "The crystal is relaxed with density functional theory in VASP, a plane-wave PAW code, using optB86b-vdW, a nonlocal van der Waals functional, with spin. DFT starts from a learned potential's guess (PET-MAD or PET-OMat) where that lies near the starting structure, and from the starting structure too where the guess goes far. A few collinear magnetic orders are tried wherever a moment survives, and the relaxation keeps the starting symmetry unless such an order lowers it. All this is at 0 K, for perfectly ordered crystals, without zero-point energy, spin–orbit coupling or a Hubbard U. VASP gives the energies, forces and stresses, and our own optimiser moves the atoms and the cell, with the stress corrected for the finite cutoff."}, "notes": ["Ce's 4f electrons are in the valence. Functionals often place such levels poorly, and we haven't tested optB86b-vdW on them."], "structure": {"cell": {"a": 7.443, "b": 4.362, "c": 7.302}, "sites": [["Ce", "4c", -0.009, 0.25, 0.2256], ["Rh", "4c", 0.2455, 0.25, 0.5716], ["As", "4c", 0.2856, 0.25, 0.9109]], "relaxed_in": "optB86b-vdW", "starting_structure": "a measured one from the Crystallography Open Database", "before_relaxation": {"space_group": "Pnma", "cell": {"a": 7.535, "b": 4.308, "c": 7.365}, "sites": [["Ce", "4c", 0.0018, 0.25, 0.2278], ["Rh", "4c", 0.2212, 0.25, 0.5758], ["As", "4c", 0.2639, 0.25, 0.9125]]}}, "values": {"volume_Å3_per_atom": 19.75, "density_g_per_cm3": 8.91, "formation_energy_eV_per_atom": -1.124, "band_gap_eV": 0.0, "magnetic_order": "none"}, "measured": ["Measured at an unlisted temperature: a = 7.535 Å, b = 4.308 Å and c = 7.365 Å (Journal of Alloys and Compounds 313, 5, 2000; COD 1521878). The relaxed volume is 0.8% smaller. In the measured cell, the relaxed fractional coordinates put every atom within 0.19 Å of its measured place. One As atom's nearest Ce in the measured crystal lies at 3.05 Å, and in the relaxed one those two lie 3.18 Å apart. Either the calculation or the measurement may be at fault, since published coordinates are often much less sure than the cell."], "notes_on_the_results": {"notes": ["Relaxed CeRhAs: space group Pnma, 12 atoms in the primitive cell, 19.75 Å³ per atom, 8.91 g/cm³", "Neighbours: Ce has 6 Rh at 2.84 to 3.17 Å, 6 As (3 at 3.06, 2 at 3.16 and 1 at 3.18 Å) and 2 Ce at 3.74 Å. Rh has 4 As (3 at 2.49 and 1 at 3.43 Å) and 6 Ce at 2.84 to 3.17 Å [1 more As at 4.02 Å]. As has 4 Rh (3 at 2.49 and 1 at 3.43 Å) and 6 Ce (3 at 3.06, 2 at 3.16 and 1 at 3.18 Å).", "DFT ends in this structure both from the starting structure and from a learned potential's guess.", "Formation energy: −1.124 eV per atom, from fcc Ce (space group Fm-3m), fcc Rh (space group Fm-3m) and grey As (space group R-3m).", "Magnetism: no moments. No lower state came from starting with parallel spins.", "Band gap (optB86b-vdW): none, or under 0.05 eV, as the valence and conduction bands touch or nearly do. The density of states at the Fermi level, averaged over about 0.1 eV, is 0.24 per eV per atom."]}, "run_times": {"this_calculation": ["VASP, optB86b-vdW single point, 5 runs (12 atoms): from 4.2 min (90 k-points, light settings) to 12 min (90 k-points, spin-polarised, light settings) on 16 vCPUs, summing to 37 min.", "The learned potential PET-OMat, finite-difference Hessian to precondition DFT's relaxation, 2 runs (12 atoms): 15 s each on 4 vCPUs (AMD EPYC).", "VASP, optB86b-vdW relaxation, 2 runs (12 atoms, 7 steps): 9.8 min (45 k-points) and 19 min (90 k-points) on 16 vCPUs (AMD EPYC).", "VASP, optB86b-vdW single point with band energies (12 atoms, 180 k-points, bands at 431 k-points): 24 min on 16 vCPUs (AMD EPYC).", "Together these used 24 vCPU-hours."]}}